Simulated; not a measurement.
{"formula": "RbTl4F12", "space_group": "Im-3m", "property": "optical response and colour of a metal", "method": {"name": "r²SCAN", "program": "dft", "known_error": "In our tests on 21 metals, its reflectance near 633 nm missed the measured one by 4 percentage points in the median, but by 19 to 28 in copper, TiN and AuAl₂, and in an earlier test by 38 in VN."}, "notes": ["The spectrum is that of independent particles, without local fields or spin–orbit coupling. The free electrons' damping isn't calculated, but taken as 0.1 eV. The transitions between bands are smeared by 0.1 eV, and their lifetimes, which would smooth peaks and dips, are left out.", "A reflectance is a flat surface's at normal incidence, and the colour is that of its mirror reflection in daylight. They and ε are means over polarisations. The film is free-standing and has that mean ε, and the sunlight is AM1.5G. The sphere is far smaller than the wavelength, and a value for a range is a mean over photon energy. The dip is the lowest clear local minimum from 390 to 750 nm, and its place is only rough.", "The lowest plasmon is taken as the first energy at which ε₁ rises through zero with an ε₂ under 2, or under 5 if that zero is sharp. The strongest peak of energy loss can lie far higher."], "caution": "The crystal's structure or ground state is in some doubt; see the notes after the results.", "structure": {"cell": {"a": 8.799}, "sites": [["Rb", "2a", 0, 0, 0], ["Tl", "8c", 0.25, 0.25, 0.25], ["F", "24h", 0, 0.2397, 0.2397]], "relaxed_in": "r²SCAN", "starting_structure": "a calculated one from the Alexandria database"}, "values": {"unscreened_plasma_energy_of_free_electrons_eV": 2.7, "lowest_plasmon_eV": 1.72, "interband_onset_eV": 4.63, "width_of_clear_window_above_plasmon_eV": 2.91, "reflectance_percent": {"450 nm": 2, "550 nm": 0, "633 nm": 2, "650 nm": 3}, "permittivity_at_633_nm": {"ε1": 0.59, "ε2": 0.12}, "dip_in_reflectance": {"wavelength_nm": 560, "reflectance_percent": 0}, "interband_ε2": {"0.5 eV": 0.0, "0.75 eV": 0.02, "1 eV": 0.07, "1.25 eV": 0.07, "1.5 eV": 0.05, "2 eV": 0.02, "3 eV": 0.01, "5 eV": 1.4}, "colour_CIELAB": {"L*": 4, "a*": 21, "b*": -14, "C*": 25}, "sunlight_absorbed_by_an_opaque_piece_percent": 59, "daylight_through_a_10_nm_film_percent": 99, "absorption_of_a_small_sphere_in_water_um2_per_um3": {"400 to 700 nm": 0.87, "700 to 1350 nm": 36}, "mean_interband_ε2_from_800_to_2500_nm": 0.05}, "ground_state": {"method": "r²SCAN", "program": "dft", "energy_above_hull_meV_per_atom": 67, "magnetic_order": "none"}, "notes_on_the_results": {"notes": ["With the transitions between bands, the lowest plasmon lies at 1.72 eV, where the mean ε₁ rises through zero and ε₂, with the free electrons' part, is 0.18.", "Up to 8 eV, the mean ε₂ of the transitions between bands has a local peak of 2.9 at 5.4 eV. It first reaches 1 at 4.63 eV. It stays under 1 from the plasmon up to 4.63 eV, which is a clear window of 2.91 eV.", "Between 0.5 and 5 eV, a small sphere of it in water absorbs with its most prominent peak at 1.10 eV, where its cross-section for each volume is 191 μm² per μm³ and ε is −3.5 + 0.62i. The sphere's plasmon needs ε₁ near −3.5 and a small ε₂.", "The remaining notes are on the crystal's structure and ground state.", "The crystal's relaxation began in space group Im-3 with 17 atoms in the primitive cell, and ended within 0.03 Å of the higher symmetry of space group Im-3m.", "The ground state's Fermi level lies about 1.8 eV above a gap of about 1.3 eV, with 1 electron between them for every 17 atoms.", "In our runs, under 1% of the halogen-rich crystals that began from a measured structure were metals without moments. So the real crystal may distort, split its valences or take moments, and have a gap, though HSE06 seldom opened one in such a metal's own structure."]}, "run_times": {"this_property": ["r²SCAN single point with independent-particle optics (17 atoms, 6×6×6 k-mesh, 171 bands, k·p interpolation between the k-points): 2.5 min on 4 vCPUs (Intel Xeon)."]}}